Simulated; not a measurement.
{"formula": "TlCdHfF7", "space_group": "Cmcm", "property": "refractive index and optical absorption", "method": {"name": "r²SCAN by independent particles, moved to HSE06's gap, without excitons, local fields, phonons or spin–orbit coupling", "program": "dft", "known_error": "In our tests on 54 crystals with direct gaps over 1.2 eV, it missed the refractive index measured below the gap by 3% on average, while Abbe numbers were about a quarter too high, and absorption near the edge was often only half the measured."}, "notes": ["If p, d or f levels of Tl form a band edge, spin–orbit coupling mixes them, which can shrink the spread between polarisations.", "The onsets share the error of HSE06's gap. In our tests on ten halides of Tl or Pb, HSE06 without spin–orbit coupling missed the measured gap by 0.3 eV on average, either way.", "In our tests on five halides of Tl or Pb, HSE06's gap with the coupling was 0.4 to 1.0 eV narrower than the measured one.", "Coordinates of k are in the reciprocal axes of the conventional cell.", "The remaining notes are on the crystal's structure and ground state.", "The gap of a halide in r²SCAN is typically 25 to 35% too narrow, by our tests.", "With spin–orbit coupling a gap in r²SCAN is usually too narrow, so it needn't be nearer the real one than the gap without."], "caution": "Some of these results are doubtful; see the notes after them.", "structure": {"cell": {"a": 6.815, "b": 11.052, "c": 8.491}, "sites": [["Tl", "4a", 0, 0, 0], ["Cd", "4c", 0, 0.3082, 0.25], ["Hf", "4c", 0, 0.6932, 0.25], ["F", "4c", 0, 0.5101, 0.25], ["F", "8f", 0, 0.2967, 0.5141], ["F", "8g", 0.1767, 0.8489, 0.25], ["F", "8g", 0.2055, 0.1415, 0.25]], "relaxed_in": "r²SCAN", "starting_structure": "a calculated one from the Materials Project"}, "values": {"refractive_index_at_long_wavelengths": 1.62, "electronic_permittivity": 2.61, "refractive_index_at_589_nm": 1.63, "refractive_index_at_589_nm_by_polarisation": {"along a": 1.63, "along b": 1.64, "along c": 1.63}, "birefringence_at_long_wavelengths": 0.008, "birefringence_at_589_nm": 0.01, "abbe_number": 51, "onset_of_direct_absorption_at_1_per_μm_eV": 6.38, "onset_above_band_gap_eV": 0.02, "onset_of_direct_absorption_at_10_per_μm_eV": 6.61, "direct_absorption_at_589_nm_per_μm": 0, "efficiency_of_an_ideal_solar_cell_0.5_μm_thick_by_direct_absorption_percent": 0.0}, "ground_state": {"method": "r²SCAN", "program": "dft", "energy_above_hull_meV_per_atom": 0, "magnetic_order": "none"}, "notes_on_the_results": {"notes": ["Every transition is moved up by 0.77 eV, which makes the least direct gap 6.36 eV, as in HSE06. That is also its band gap.", "The transition across r²SCAN's least direct gap, at the zone-boundary point k = (0, 1, 0), is allowed: its Kane energy 2|p|²/m is 2.12 eV, as a mean over polarisations (0.00 along a, 6.3 along b and 0.01 along c). That is summed over the 2 transitions within about 0.03 eV of the lowest.", "Some polarisation reaches 1 per μm at 6.36 eV, and at 6.86 eV all of them do, a spread of 0.49 eV. By axis, it is first reached at 6.56 eV along a, 6.36 eV along b and 6.86 eV along c.", "Up to 13 eV, the mean ε₂, smoothed by 0.1 eV, has peaks of 2.8 at 8.3 eV, 3.2 at 9.7 eV and 2.3 at 12.1 eV.", "Spin–orbit coupling, which is left out, narrows the least direct gap by 0.19 eV, and may move the onsets by as much."]}, "run_times": {"this_property": ["HSE06 single point with band energies (20 atoms, 3×3×3 k-mesh, bands at 5 k-points): 23 s on 16 vCPUs (AMD EPYC).", "r²SCAN single point with independent-particle optics (20 atoms, 60 k-points, 30-point k-mesh for the optics, 189 bands, k·p interpolation between the k-points): 1.8 min on 4 vCPUs (Intel Xeon).", "r²SCAN single point with independent-particle optics (20 atoms, 60 k-points, 1 k-point for the optics, 55 empty bands): 34 s on 4 vCPUs (Intel Xeon).", "Together these used 15 vCPU-minutes."]}}